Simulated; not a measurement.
{"formula": "InAl3As4", "space_group": "P-43m", "property": "a dopant's or impurity's charge states, levels and formation energy", "of": {"defect": "Bi on In's site"}, "series": ["Guests on In's site in InAl3As4 (P-43m)", "Bi on In's site in different crystals"], "results": {"r²SCAN": {"method": {"name": "r²SCAN supercell at one k-point, searched from several starting structures in PBEsol, corrected for its size, and set against HSE06's band edges, with the energies of the states that are stable or nearly so from a larger supercell of 96 atoms", "program": "VASP 6.6.1 for the supercells and the alignment of the band edges, and our DFT code for the host's permittivities, gap in HSE06 and competing phases, with our own scripts for the search, the relaxations and the size correction", "known_error": "As it's run here, against 16 measured levels of s and p elements on a site (12 in Si or Ge), this method was 0.09 eV off on average, or 7% of the gap (34% at worst), where guessing mid-gap is 31% off. That passed our mark. It gave no value for 2 more. The tests of the method as it's run here weren't blind: the calculation, and our rules for which values count, were refined after results on those cases had been seen, though nothing was fitted to them. Formation energies were checked only for 8 interstitial 3d metals in Si, and were 0.43 eV (16%) from measured ones on average, and mostly too low.", "formation_energies": "They are VASP's, all raised by 0.01 eV, which is our DFT code's difference from it on single points at a charge of 0, each with its own elements. That is because VASP's PAW files here are lighter."}, "values": {"host_band_gap_in_HSE06_eV": 2.15, "stable_charges": [2, 1, 0], "transition_levels": [{"charges": "+2/+1", "above_valence_band_eV": 0.48, "below_conduction_band_eV": 1.67}, {"charges": "+1/0", "above_valence_band_eV": 1.01, "below_conduction_band_eV": 1.14}], "formation_energy_with_fermi_level_at_valence_band_top_eV": {"+2": -0.05, "+1": 0.43, "0": 1.44, "-1": 3.75, "-2": 6.17}, "formation_energy_with_fermi_level_in_mid_gap_eV": 1.44, "growth_for_these_energies": {"favours_the_defect": "most", "chemical_potentials_from_elements_at_0_K_eV": {"Bi": -0.05, "In": -0.78}, "in_equilibrium_with": ["the phases into which the crystal would decompose, in its place", "solid BiAs (structure by analogy)", "solid InAs from the Materials Project"]}, "unpaired_electrons": {"+2": 0, "+1": 1, "0": 0}}, "bader_charges": {"method": "Bader's partition of r²SCAN's density in our DFT code, on VASP's structures and spins, in units of e. They are usually much smaller than formal charges.", "by_the_cell's_charge": {"+2": {"guest": 0.61, "atom_that_it_replaces": 0.83, "nearest_neighbours": [{"element": "As", "count": 4, "mean_charge": -1.44, "in_the_perfect_crystal": -1.78}]}, "+1": {"guest": 0.66, "atom_that_it_replaces": 0.83, "nearest_neighbours": [{"element": "As", "count": 4, "mean_charge": -1.6, "in_the_perfect_crystal": -1.78}]}, "0": {"guest": 0.7, "atom_that_it_replaces": 0.83, "nearest_neighbours": [{"element": "As", "count": 4, "mean_charge": -1.75, "in_the_perfect_crystal": -1.78}]}}}, "second_code": {"method": "Our DFT code repeated the stable states in r²SCAN as single points on VASP's structures and spins, with its own PAW files and its own energies of the elements. It then searched each for a lower electronic state, with the spin free and the atoms held. The structures, the band edges, any change in a larger supercell and any hydrogen-like estimate are taken from the first calculation, so those aren't checked.", "levels_above_valence_band": {"(+2/+1)": {"VASP_eV": 0.48, "dft_eV": 0.49, "difference_as_percent_of_the_gap": 0.7}, "(+1/0)": {"VASP_eV": 1.01, "dft_eV": 1.02, "difference_as_percent_of_the_gap": 0.5}}, "formation_energy_from_the_elements_in_mid_gap": {"VASP_eV": 2.16, "dft_eV": 2.16, "difference_as_percent": 0.2}, "search_by_charge": {"+2": "It found no state more than 0.05 eV lower.", "+1": "It found no state more than 0.05 eV lower.", "0": "It found no state more than 0.05 eV lower."}}, "g0w0": {"method": "Our DFT code ran G₀W₀ from r²SCAN, without spin–orbit coupling, on the host's own cell, with a k-mesh of 3×3×3, and on the defect's closed shells, with the supercell's 48 sites and one k-point. A closed shell's quasiparticle gives the level with the atoms held, and our own code corrects that for the cell's size, taking its charge as a point. VASP's energy of the relaxation that follows is added where an electron leaves, and subtracted where one arrives. A level that takes several electrons at once is the mean of its steps. These levels weren't converged in the cell's size or checked against measurements, and a d or f level can depend strongly on the functional from which G₀W₀ starts.", "host's_gap_eV": 2.34, "levels": {"(+2/+1)": {"r²SCAN's_level_as_percent_of_HSE06's_gap": 22, "G₀W₀'s_level_above_its_valence_band_eV": 0.61, "as_percent_of_its_gap": 26, "steps": [{"from_charge": 2, "to_charge": 1, "G₀W₀'s_level_with_the_atoms_held_eV": 0.76, "r²SCAN's_relaxation_energy_eV": 0.14, "change_in_a_larger_supercell_eV": -0.01}]}, "(+1/0)": {"r²SCAN's_level_as_percent_of_HSE06's_gap": 47, "G₀W₀'s_level_above_its_valence_band_eV": 1.09, "as_percent_of_its_gap": 47, "steps": [{"from_charge": 0, "to_charge": 1, "G₀W₀'s_level_with_the_atoms_held_eV": 0.99, "r²SCAN's_relaxation_energy_eV": 0.1}]}}}}, "HSE06": {"method": {"name": "HSE06 supercell at one k-point, with the atoms relaxed from where r²SCAN left them after a search in PBEsol, and corrected for its size, with r²SCAN's changes of energy in a larger supercell of 96 atoms", "program": "Our DFT code, after the semilocal runs in VASP 6.6.1, with our own scripts for the search, the relaxations and the size correction", "known_error": "As it's run here, against 18 measured levels of s and p elements on a site (13 in Si or Ge), this method was 0.08 eV off on average, or 9% of the gap (36% at worst), and mostly too high, where guessing mid-gap is 32% off. That passed our mark. The tests of the method as it's run here weren't blind: the calculation, and our rules for which values count, were refined after results on those cases had been seen, though nothing was fitted to them."}, "values": {"host_band_gap_eV": 2.15, "stable_charges": [2, 1, 0], "transition_levels": [{"charges": "+2/+1", "above_valence_band_eV": 0.54, "below_conduction_band_eV": 1.61}, {"charges": "+1/0", "above_valence_band_eV": 1.03, "below_conduction_band_eV": 1.12}], "capture_of_a_carrier": {"charge_before": 1, "captures": "electron", "zero_phonon_line_eV": 1.12, "relaxation_energy_eV": 0.13, "mean_phonon_energy_meV": 34, "huang_rhys_factor": 4.0, "classical_barrier_to_nonradiative_capture_eV": 1.83, "emission_peak_if_radiative_eV": 0.99, "emission_width_at_300_K_eV": 0.21}}}, "DD-RSH-CAM": {"method": {"name": "DD-RSH-CAM supercell at one k-point, with the atoms relaxed from where r²SCAN left them after a search in PBEsol, and corrected for its size, with r²SCAN's changes of energy in a larger supercell of 96 atoms", "program": "Our DFT code, after the semilocal runs in VASP 6.6.1, with our own scripts for the search, the relaxations and the size correction", "known_error": "As it's run here, against 16 measured levels of s and p elements on a site (13 in Si or Ge), this method was 0.10 eV off on average, or 10% of the gap (42% at worst), and mostly too high, where guessing mid-gap is 31% off. That passed our mark. It gave no value for 2 more. The tests of the method as it's run here weren't blind: the calculation, and our rules for which values count, were refined after results on those cases had been seen, though nothing was fitted to them."}, "values": {"host_band_gap_eV": 2.26, "stable_charges": [2, 1, 0], "transition_levels": [{"charges": "+2/+1", "above_valence_band_eV": 0.65, "below_conduction_band_eV": 1.61}, {"charges": "+1/0", "above_valence_band_eV": 1.13, "below_conduction_band_eV": 1.13}], "capture_of_a_carrier": {"charge_before": 1, "captures": "electron", "zero_phonon_line_eV": 1.13, "relaxation_energy_eV": 0.12, "mean_phonon_energy_meV": 34, "huang_rhys_factor": 3.6, "classical_barrier_to_nonradiative_capture_eV": 2.07, "emission_peak_if_radiative_eV": 1.01, "emission_width_at_300_K_eV": 0.2}}}}, "formation_energy_from_the_elements_in_mid_gap": {"about": "The guest comes from its element at 0 K, and any atom that it replaces returns to its own, so no compound limits their chemical potentials. The Fermi level is in the middle of HSE06's gap, and each method has its own lowest charge there. The elements have r²SCAN's structures and magnetic orders in each method, but for weak moments and moves worth under 0.05 eV, and any change that r²SCAN found in a larger supercell is added in each. Unless it's noted otherwise, the r²SCAN and rev-vdW-DF2 values are VASP's, shifted by our DFT code's difference from it on single points in r²SCAN. The HSE06 value comes from the same code and supercells as its levels, with no dispersion forces. The rev-vdW-DF2 value comes from single points in VASP on r²SCAN's structures and spins, at each charge within 0.5 eV of the lowest in r²SCAN. HSE06's and rev-vdW-DF2's formation energies haven't been checked against measurements.", "r²SCAN": {"program": "VASP, shifted towards our DFT code", "charge": 0, "energy_eV": 2.16}, "HSE06": {"program": "our DFT code", "charge": 0, "energy_eV": 2.16, "by_charge_with_fermi_level_at_valence_band_top_eV": {"+2": 0.59, "+1": 1.13, "0": 2.16}}, "rev-vdW-DF2": {"program": "VASP, shifted towards our DFT code", "charge": 0, "energy_eV": 1.82}, "agreement": {"on_the_sign": "they agree", "spread_eV": 0.34, "spread_as_percent_of_the_mean_size": 17}}, "explaining_quantities": {"about": "These are for the first supercell, and the charges that came out stable, except those whose energy is only an estimate. Each functional relaxes from the last one's structure, and stops once it's predicted to gain under 8 meV more (16 in r²SCAN, after its first step), so distances may be a few hundredths of an Å off its own minimum, or still the last one's. One k-point can split bonds that should be equal, by as much as 6% for a soft centre in a narrow gap, and so a splitting of that size doesn't show a real distortion. A guest's move off its site may be false too. Orbitals are Kohn–Sham ones at the supercell's one k-point, which misses the band edges, and count from that functional's own valence-band top with no correction for the cell's charge, so they aren't transition levels. The nearest atoms needn't all be bonded.", "host_band_edges_on_r²SCAN's_structure_with_the_mean_potentials_aligned": {"r²SCAN": {"valence_band_top_eV": 0.0, "conduction_band_bottom_eV": 1.87}, "HSE06": {"valence_band_top_eV": -0.21, "conduction_band_bottom_eV": 1.94}}, "host_static_permittivity_in_r²SCAN_principal_values": [11.2, 11.2, 11.2], "r²SCAN": {"moments_and_shares": "within VASP's atomic spheres", "nearest_atoms_of_the_replaced_atom_Å": {"As": [2.61, 2.61, 2.61, 2.61]}, "by_charge": {"+2": {"no_atom_moved_in_this_functional": true, "nearest_atoms_Å": {"As": [2.7, 2.7, 2.7, 2.7]}, "guest_off_its_site_Å": 0.0, "largest_move_of_a_host_atom_Å": 0.1, "the_cell's_moment_μB": 0, "highest_filled_orbital": {"eV": -0.56, "percent_on_the_guest": 0}, "lowest_empty_orbital": {"eV": 0.71, "percent_on_the_guest": 18}}, "+1": {"no_atom_moved_in_this_functional": true, "nearest_atoms_Å": {"As": [2.75, 2.75, 2.75, 2.75]}, "guest_off_its_site_Å": 0.01, "largest_move_of_a_host_atom_Å": 0.15, "the_cell's_moment_μB": 1, "moment_on_the_guest_μB": -0.01, "highest_filled_orbital": {"eV": 0.61, "percent_on_the_guest": 17}, "lowest_empty_orbital": {"eV": 0.99, "percent_on_the_guest": 17}}, "0": {"no_atom_moved_in_this_functional": true, "nearest_atoms_Å": {"As": [2.79, 2.79, 2.79, 2.79]}, "guest_off_its_site_Å": 0.01, "largest_move_of_a_host_atom_Å": 0.19, "the_cell's_moment_μB": 0, "highest_filled_orbital": {"eV": 0.9, "percent_on_the_guest": 16}, "lowest_empty_orbital": {"eV": 2.1, "percent_on_the_guest": 19}}}}, "HSE06": {"moments_and_shares": "Hirshfeld's and Voronoi's, in our DFT code", "nearest_atoms_of_the_replaced_atom_Å": {"As": [2.6, 2.6, 2.6, 2.6]}, "by_charge": {"+2": {"nearest_atoms_Å": {"As": [2.68, 2.69, 2.69, 2.69]}, "guest_off_its_site_Å": 0.0, "largest_move_of_a_host_atom_Å": 0.09, "the_cell's_moment_μB": 0, "highest_filled_orbital": {"eV": -0.6, "percent_on_the_guest": 0}, "lowest_empty_orbital": {"eV": 1.14, "percent_on_the_guest": 11}}, "+1": {"no_atom_moved_in_this_functional": true, "nearest_atoms_Å": {"As": [2.74, 2.74, 2.74, 2.74]}, "guest_off_its_site_Å": 0.01, "largest_move_of_a_host_atom_Å": 0.15, "the_cell's_moment_μB": 1, "moment_on_the_guest_μB": 0.05, "highest_filled_orbital": {"eV": 0.72, "percent_on_the_guest": 10}, "lowest_empty_orbital": {"eV": 1.35, "percent_on_the_guest": 10}}, "0": {"nearest_atoms_Å": {"As": [2.8, 2.8, 2.8, 2.8]}, "guest_off_its_site_Å": 0.01, "largest_move_of_a_host_atom_Å": 0.21, "the_cell's_moment_μB": 0, "highest_filled_orbital": {"eV": 0.95, "percent_on_the_guest": 10}, "lowest_empty_orbital": {"eV": 2.38, "percent_on_the_guest": 9}}}}, "DD-RSH-CAM": {"moments_and_shares": "Hirshfeld's and Voronoi's, in our DFT code", "nearest_atoms_of_the_replaced_atom_Å": {"As": [2.61, 2.61, 2.61, 2.61]}, "by_charge": {"+2": {"nearest_atoms_Å": {"As": [2.68, 2.68, 2.68, 2.68]}, "guest_off_its_site_Å": 0.0, "largest_move_of_a_host_atom_Å": 0.08, "the_cell's_moment_μB": 0, "highest_filled_orbital": {"eV": -0.6, "percent_on_the_guest": 0}, "lowest_empty_orbital": {"eV": 1.33, "percent_on_the_guest": 11}}, "+1": {"no_atom_moved_in_this_functional": true, "nearest_atoms_Å": {"As": [2.75, 2.75, 2.75, 2.75]}, "guest_off_its_site_Å": 0.01, "largest_move_of_a_host_atom_Å": 0.15, "the_cell's_moment_μB": 1, "moment_on_the_guest_μB": 0.05, "highest_filled_orbital": {"eV": 0.74, "percent_on_the_guest": 10}, "lowest_empty_orbital": {"eV": 1.52, "percent_on_the_guest": 10}}, "0": {"no_atom_moved_in_this_functional": true, "nearest_atoms_Å": {"As": [2.79, 2.79, 2.79, 2.79]}, "guest_off_its_site_Å": 0.01, "largest_move_of_a_host_atom_Å": 0.19, "the_cell's_moment_μB": 0, "highest_filled_orbital": {"eV": 0.99, "percent_on_the_guest": 10}, "lowest_empty_orbital": {"eV": 2.49, "percent_on_the_guest": 8}}}}}, "structure": {"host": {"relaxed_in": "r²SCAN", "relaxed_by": "our DFT code", "cell": {"a": 5.781}, "sites": [["In", "1a", 0, 0, 0], ["Al", "3c", 0, 0.5, 0.5], ["As", "4e", 0.2605, 0.2605, 0.2605]], "starting_structure": "an ordered model of a disordered alloy, made by putting other elements into a structure from the Materials Project or the Crystallography Open Database and relaxing it with the learned potential PET-OMat"}, "defect_in_r²SCAN": {"supercell_vectors_Å": [[-5.781, -5.781, 5.781], [-5.781, 5.781, 5.781], [-5.781, 0.0, -11.561]], "the_16_nearest_atoms_from_the_guest_by_charge_Å": {"+2": [["As", 1.57, 1.56, 1.55], ["As", -1.56, 1.56, -1.55], ["As", -1.57, -1.55, 1.56], ["As", 1.57, -1.55, -1.56], ["Al", -0.05, -2.9, -2.92], ["Al", 0.06, -2.9, 2.91], ["Al", -2.92, -2.9, -0.06], ["Al", 2.93, -2.9, 0.06], ["Al", -0.03, 2.92, 2.92], ["Al", -2.92, 0.07, 2.93], ["Al", 0.04, 2.92, -2.93], ["Al", -2.93, -0.05, -2.92], ["Al", 2.93, -0.05, 2.92], ["Al", 2.93, 0.07, -2.93], ["Al", -2.93, 2.93, 0.04], ["Al", 2.94, 2.93, -0.05]], "+1": [["As", 1.58, 1.6, 1.58], ["As", 1.58, -1.58, -1.6], ["As", -1.59, 1.59, -1.59], ["As", -1.6, -1.59, 1.58], ["Al", 0.03, -2.91, 2.91], ["Al", 2.92, -2.9, 0.03], ["Al", -0.04, -2.9, -2.92], ["Al", 2.92, -0.02, 2.91], ["Al", -2.93, 0.04, 2.91], ["Al", -2.93, -2.91, -0.04], ["Al", 2.92, 0.04, -2.92], ["Al", -0.03, 2.93, 2.92], ["Al", 0.01, 2.92, -2.92], ["Al", -2.93, -0.02, -2.92], ["Al", 2.92, 2.93, -0.03], ["Al", -2.93, 2.93, 0.02]], "0": [["As", 1.6, -1.62, -1.62], ["As", -1.61, 1.61, -1.61], ["As", -1.61, -1.62, 1.6], ["As", 1.61, 1.63, 1.6], ["Al", -2.91, 0.01, 2.89], ["Al", 2.91, 0.01, 2.9], ["Al", 2.91, 0.01, -2.91], ["Al", 0.02, -2.91, 2.91], ["Al", -0.02, 2.92, 2.9], ["Al", 2.92, -2.91, -0.01], ["Al", -0.02, -2.91, -2.93], ["Al", -2.92, -2.92, -0.01], ["Al", 0.01, 2.92, -2.92], ["Al", -2.92, 0.01, -2.93], ["Al", 2.92, 2.92, -0.02], ["Al", -2.92, 2.93, -0.01]]}}}, "notes": {"on all the methods": ["Charges from +2 to −2 were calculated, in a supercell of 48 atoms whose images lie 10.0 Å apart. There, at one mean-value k-point, away from Γ, VASP relaxed 48 defect structures with PBEsol, and then, with r²SCAN, the best at each charge that the defect held. A relaxation stops, often at its first step in the second functional, once it is predicted to gain under 4 meV more in the first or 8 meV in the second (16 after its first step), and that gain is counted. One that runs out of steps may have up to 50 meV left. The size correction (after Kumagai and Oba) uses a static permittivity of 11.2. Of the structures in PBEsol, 28 began from random distortions, at charges of +2, +1, 0, −1 and −2. Where PBEsol left other forms near the best there, the lowest few were relaxed in r²SCAN too. Last, three in PBEsol began from the best structure of a nearby charge. That stage found no clearly lower state that is counted.", "Spin–orbit coupling is left out, and could move a level in the 6p shell of Bi by half an eV or more, though hardly one in its 6s shell.", "Only the nearest neighbours are listed, so longer bonds may be left out.", "Every value leaves out spin–orbit coupling, which in r²SCAN narrows the host's gap by 0.10 eV (5%).", "The host was relaxed with its symmetry kept. On a coarser k-mesh that both codes took, VASP's gap with the supercell's PAW files differs from our DFT code's in HSE06 by +0.001 eV (+0.0%), and in DD-RSH-CAM by +0.015 eV (+0.7%).", "DD-RSH-CAM's share of exact exchange comes from the electronic permittivity in r²SCAN, and wasn't made self-consistent. Fitted to the screening in the random-phase approximation on r²SCAN's bands, its inverse range is 1.19 Å⁻¹.", "The search can still miss a lower structure. In 91 settled defects of a random sample, twelve further random starting structures at each charge that they held lowered the least energy at some Fermi level by over 0.1 eV in 11, in r²SCAN's first supercell. The median of those falls was 0.4 eV (17% of the gap), and the largest 1.9 eV. Counting unstable charges too, 27 of 424 states fell by over 0.1 eV. This record's values include no such further random structures.", "To scale any error here, 0.1 eV is 4.6% of this crystal's gap in HSE06. The tests and other runs of ours that the methods' notes cite mostly used earlier builds of the programs."], "on r²SCAN": ["Aligned by the mean electrostatic potential, HSE06's valence-band top lies 0.21 eV below r²SCAN's, and its conduction-band bottom 0.07 eV above r²SCAN's, whose gap is 1.87 eV with the supercell's settings. Unless it is said below, a deep level stays put while those edges move, so its depth changes by that edge's shift.", "With r²SCAN, VASP also relaxed the states that are stable or nearly so in a larger supercell, of 96 atoms whose images lie 14.2 Å apart, and corrected them likewise. That changed their energies by −0.04 eV at +2, −0.05 eV at +1, −0.05 eV at 0, −0.07 eV at −1 and +0.09 eV at −2. The results include those changes, while the structures and the relaxation that follows a capture are the first cell's. Any other charge takes the change of the nearest one that was repeated. Counting from the valence-band top, the first cell alone gave (+2/+1) at 0.49 eV; (+1/0) at 1.01 eV.", "No negative state was found to be stable in the gap (though the crossing (0/−1) lies only 0.16 eV inside the conduction band).", "At a charge of +2, it has 4 As at 2.70 Å, where In had 4 As at 2.61 Å. At a charge of +1, with one unpaired electron and 73% of the atoms' spin on four As, it has 4 As at 2.75 Å, where In had 4 As at 2.61 Å. At a charge of 0, it has 4 As at 2.79 Å, where In had 4 As at 2.61 Å.", "At a charge of −2 it or the atoms near it can rearrange, but the best such structure that was found misses being stable by 0.43 eV where it comes nearest: it has 4 As at 2.79 to 3.27 Å and 3 Al at 3.30 to 3.40 Å, where In had 4 As at 2.61 Å, and lies 0.9 Å off the site.", "These energies put the crystal 11 meV per atom above its competing phases of other formulas, which is within the functional's error, so it is taken as level with them, which narrows the chemical potentials' range or fixes them.", "The atoms then move, by 1.2 amu^½ Å in mass-weighted distance, and give 0.14 eV to phonons, so the emission peaks at 1.00 eV. Of that relaxation, 0.04 eV is the correction for the cell's size, mostly for the ions' polarisation beyond it. The motion and its forces are only those within the cell. By the forces that set off that motion, the phonons' mean energy is 33 meV, and so the Huang–Rhys factor is 4.3. That makes the band 0.16 eV wide at half its height in the cold, and 0.21 eV at 300 K. The two states' parabolas cross 1.8 eV up, which is the classical barrier to capture without light. Any error in HSE06's gap passes into these energies. Stiff modes rule the phonons' mean energy, so the Huang–Rhys factor is a lower bound. In our tests of an earlier version of this method in GaN, emission peaks were 0.15 to 0.9 eV too low, or 4 to 26% of its gap.", "With the Fermi level less than 0.03 eV above the valence-band top its energy is below zero, so it would form until it had pushed the Fermi level back.", "The chemical potentials rest on energies at 0 K in r²SCAN, by our DFT code, of the elements, the host and any competing phases, each relaxed within its symmetry and searched for lower magnetic states in small cells. Those phases were picked from lists of known and predicted crystals by earlier calculations and learned potentials' estimates, so one may have been missed. Unmeasured cells that seem to be only the host with a little of the guest weren't counted.", "The formation energy depends only on the difference between the two chemical potentials, and other pairs may give the same.", "The potentials depend on a compound of which our lists have no measured structure. If it isn't really so stable, the defect would usually cost less."], "on HSE06": ["Our DFT code then relaxed the perfect cell and five of the defect's structures in HSE06, on the same lattice. The perfect cell's atoms moved by up to 0.01 Å, which gained 0.00 eV, and the defect's structures were given the same moves beforehand. The valence-band top and the gap of 2.15 eV are HSE06's by our DFT code for the crystal's own cell, whose atoms were relaxed likewise, but on a k-mesh and with its symmetry kept. That hardly changed the gap.", "At each structure's end our DFT code searched for a lower electronic state, with the net spin free. The atoms were held in that search, so it can miss a state that is lower only once they have moved. For the states that count it found none more than 0.03 eV lower.", "With r²SCAN, VASP also relaxed the states that are stable or nearly so in a larger supercell, of 96 atoms whose images lie 14.2 Å apart, and corrected them likewise. That changed their energies by −0.04 eV at +2, −0.05 eV at +1, −0.05 eV at 0, −0.07 eV at −1 and +0.09 eV at −2. HSE06 wasn't run in that cell, and its energies at those charges are given the same changes. Any other charge takes the change of the nearest one that was repeated.", "As the Fermi level rises through the gap, the defect's charge goes from +2 to +1, then 0. (+2/+1) lies 0.54 eV above the valence-band top and 1.61 eV below the conduction-band bottom. (+1/0) lies 1.03 eV above the valence-band top and 1.12 eV below the conduction-band bottom. No negative state was found to be stable in the gap (though the crossing (0/−1) lies only 0.13 eV inside the conduction band).", "Counting from the valence-band top, the study from r²SCAN's energies, in the same gap, has (+2/+1) at 0.48 eV; (+1/0) at 1.01 eV.", "At a charge of +2, it has 4 As at 2.69 Å, where In had 4 As at 2.60 Å. At a charge of +1, with one unpaired electron and 62% of the atoms' spin on four As, it has 4 As at 2.74 Å, where In had 4 As at 2.60 Å. At a charge of 0, it has 4 As at 2.80 Å, where In had 4 As at 2.60 Å.", "At a charge of −2 it can rearrange, but the best such structure that was found misses being stable by 0.33 eV where it comes nearest: it has 4 As at 2.77 to 3.22 Å and 2 Al at 3.29 to 3.37 Å, where In had 4 As at 2.60 Å, and lies 0.9 Å off the site.", "The defect's own relaxation in HSE06 gained 0.00 eV at +2, 0.00 eV at +1, 0.00 eV at 0, 0.01 eV at −1 and 0.01 eV at −2.", "At a charge of +1 the defect can capture an electron from the conduction-band bottom, which frees 1.12 eV. The atoms then move, by 1.5 amu^½ Å in mass-weighted distance, and give 0.13 eV to phonons, so the emission peaks at 0.99 eV. Of that relaxation, 0.04 eV is the correction for the cell's size, mostly for the ions' polarisation beyond it. The motion and its forces are only those within the cell. By the forces that set off that motion, the phonons' mean energy is 34 meV, and so the Huang–Rhys factor is 4.0. That makes the band 0.16 eV wide at half its height in the cold, and 0.21 eV at 300 K. The two states' parabolas cross 1.8 eV up, which is the classical barrier to capture without light. Any error in HSE06's gap passes into these energies. Stiff modes rule the phonons' mean energy, so the Huang–Rhys factor is a lower bound. This hybrid's light, as it's calculated here, wasn't checked against measurement."], "on DD-RSH-CAM": ["Our DFT code then relaxed the perfect cell and five of the defect's structures in DD-RSH-CAM, on the same lattice. The perfect cell's atoms hardly moved. The valence-band top and the gap of 2.26 eV are DD-RSH-CAM's by our DFT code for the crystal's own cell, whose atoms were relaxed likewise, but on a k-mesh and with its symmetry kept. That hardly changed the gap. DD-RSH-CAM's share of exact exchange falls from 100% at short range to 11% at long range, which is the inverse of the crystal's electronic permittivity, and is half way between at 0.4 Å.", "At each structure's end our DFT code searched for a lower electronic state, with the net spin free. The atoms were held in that search, so it can miss a state that is lower only once they have moved. For the states that count it found none more than 0.03 eV lower.", "With r²SCAN, VASP also relaxed the states that are stable or nearly so in a larger supercell, of 96 atoms whose images lie 14.2 Å apart, and corrected them likewise. That changed their energies by −0.04 eV at +2, −0.05 eV at +1, −0.05 eV at 0, −0.07 eV at −1 and +0.09 eV at −2. DD-RSH-CAM wasn't run in that cell, and its energies at those charges are given the same changes. Any other charge takes the change of the nearest one that was repeated.", "As the Fermi level rises through the gap, the defect's charge goes from +2 to +1, then 0. (+2/+1) lies 0.65 eV above the valence-band top and 1.61 eV below the conduction-band bottom. (+1/0) lies 1.13 eV above the valence-band top and 1.13 eV below the conduction-band bottom. No negative state was found to be stable in the gap (though the crossing (0/−1) lies only 0.05 eV inside the conduction band).", "Counting from the valence-band top, the study from r²SCAN's energies, in HSE06's gap of 2.2 eV, has (+2/+1) at 0.48 eV; (+1/0) at 1.01 eV.", "At a charge of +2, it has 4 As at 2.68 Å, where In had 4 As at 2.61 Å. At a charge of +1, with one unpaired electron and 62% of the atoms' spin on four As, it has 4 As at 2.75 Å, where In had 4 As at 2.61 Å. At a charge of 0, it has 4 As at 2.79 Å, where In had 4 As at 2.61 Å.", "At a charge of −2 it can rearrange, but the best such structure that was found misses being stable by 0.21 eV where it comes nearest: it has 4 As at 2.77 to 3.19 Å and 1 Al at 3.29 Å, where In had 4 As at 2.61 Å, and lies 0.8 Å off the site.", "The defect's own relaxation in DD-RSH-CAM gained 0.00 eV at +2, 0.00 eV at +1, 0.00 eV at 0, 0.01 eV at −1 and 0.01 eV at −2.", "At a charge of +1 the defect can capture an electron from the conduction-band bottom, which frees 1.13 eV. The atoms then move, by 1.2 amu^½ Å in mass-weighted distance, and give 0.12 eV to phonons, so the emission peaks at 1.01 eV. Of that relaxation, 0.04 eV is the correction for the cell's size, mostly for the ions' polarisation beyond it. The motion and its forces are only those within the cell. By the forces that set off that motion, the phonons' mean energy is 34 meV, and so the Huang–Rhys factor is 3.6. That makes the band 0.15 eV wide at half its height in the cold, and 0.20 eV at 300 K. The two states' parabolas cross 2.1 eV up, which is the classical barrier to capture without light. Any error in DD-RSH-CAM's gap passes into these energies. Stiff modes rule the phonons' mean energy, so the Huang–Rhys factor is a lower bound. This hybrid's light, as it's calculated here, wasn't checked against measurement."]}, "run_times": ["HSE06 single point, with a search for lower states, in our DFT code, 2 runs (48 atoms): 117 to 124 s each on 8 vCPUs (AMD EPYC, Intel Xeon).", "HSE06 relaxation, with a search for lower states, in our DFT code, 6 runs (48 atoms): 80 to 605 s each on 8 vCPUs (AMD EPYC, Intel Xeon).", "HSE06 band edges of the host in our DFT code, 2 runs (8 atoms): 7 to 12 s each on 16 vCPUs (AMD EPYC).", "HSE06 relaxation of the host's own cell in our DFT code (8 atoms): 13 s on 8 vCPUs (AMD EPYC).", "DD-RSH-CAM single point, with a search for lower states, in our DFT code, 2 runs (48 atoms): 78 to 121 s each on 8 vCPUs (AMD EPYC, Intel Xeon).", "DD-RSH-CAM relaxation, with a search for lower states, in our DFT code, 6 runs (48 atoms): 56 to 516 s each on 8 vCPUs (AMD EPYC, Intel Xeon).", "DD-RSH-CAM band edges of the host in our DFT code, 2 runs (8 atoms): 8 to 15 s each on 16 vCPUs (AMD EPYC).", "DD-RSH-CAM relaxation of the host's own cell in our DFT code (8 atoms): 19 s on 8 vCPUs (AMD EPYC).", "HSE06 single point of a reference in our DFT code, 2 runs (1 to 2 atoms): 15 to 16 s each on 8 vCPUs (AMD EPYC).", "r²SCAN single point, with a search for lower states, in our DFT code, 4 runs (48 atoms): 37 to 88 s each on 8 vCPUs (AMD EPYC, Intel Xeon).", "r²SCAN single point of a reference in our DFT code, 2 runs (1 to 2 atoms): 3 s each on 8 vCPUs (AMD EPYC).", "G₀W₀ of the host in our DFT code (8 atoms): 47 s on 16 vCPUs (Intel Xeon).", "G₀W₀ of a doped supercell in our DFT code, 2 runs (48 atoms): 42 s each on 16 vCPUs (AMD EPYC)."]}